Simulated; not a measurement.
{"formula": "AgP3O8", "space_group": "C2/m", "property": "refractive index and optical absorption", "method": {"name": "r²SCAN by independent particles, moved to HSE06's gap, without excitons, local fields, phonons or spin–orbit coupling", "program": "dft", "known_error": "In our tests on 54 crystals with direct gaps over 1.2 eV, it missed the refractive index measured below the gap by 3% on average, while Abbe numbers were about a quarter too high, and absorption near the edge was often only half the measured."}, "notes": ["The remaining notes are on the crystal's structure and ground state.", "r²SCAN puts Cu's and Ag's filled d levels too high, so such a compound's gap is typically 0.8 to 1.5 eV too narrow, and can close."], "caution": "Some of these results are doubtful; see the notes after them.", "values": {"refractive_index_at_long_wavelengths": 1.67, "electronic_permittivity": 2.77, "refractive_index_at_589_nm": 1.68, "refractive_index_at_589_nm_by_polarisation": {"along b": 1.66, "at 27° from a": 1.67, "at 30° from c": 1.71}, "birefringence_at_long_wavelengths": 0.042, "birefringence_at_589_nm": 0.044, "abbe_number": 72, "onset_of_direct_absorption_at_1_per_μm_eV": 5.93, "onset_above_band_gap_eV": 1.02, "onset_of_direct_absorption_at_10_per_μm_eV": 8.05, "direct_absorption_at_589_nm_per_μm": 0, "efficiency_of_an_ideal_solar_cell_0.5_μm_thick_by_direct_absorption_percent": 0.0}, "structure": {"cell": {"a": 7.595, "b": 4.857, "c": 7.734, "beta": 86.93}, "sites": [["Ag", "2a", 0, 0, 0], ["P", "2c", 0, 0, 0.5], ["P", "4i", 0.3412, 0, 0.689], ["O", "4i", 0.2129, 0, 0.5398], ["O", "4i", 0.2663, 0, 0.8689], ["O", "8j", 0.0369, 0.2436, 0.3437]], "relaxed_in": "r²SCAN", "starting_structure": "a calculated one from the Open Quantum Materials Database"}, "ground_state": {"method": "r²SCAN", "program": "dft", "energy_above_hull_meV_per_atom": 42, "magnetic_order": "none"}, "notes_on_the_results": {"notes": ["Every transition is moved up by 1.37 eV, which makes the least direct gap 4.95 eV, as in HSE06. The band gap in HSE06 is 4.91 eV, and without phonons nothing is absorbed between the two.", "The transition across r²SCAN's least direct gap, at Γ, is forbidden or nearly so: its Kane energy 2|p|²/m is under 0.01 eV. The first transition at that point whose mean Kane energy is 1 eV or more lies 3.00 eV higher.", "Direct absorption that is under 1 per μm, but can still matter in a thick piece, begins at the least direct gap of 4.95 eV.", "Some polarisation reaches 1 per μm at 5.69 eV, and at 6.13 eV all of them do, a spread of 0.44 eV. The first polarisation lies at 37° from c and the last at 40° from c, 77° apart.", "Spin–orbit coupling, which is left out, narrows the band gap by 0.06 eV, and may move the onsets by as much.", "The onsets share the error of HSE06's gap. In our tests on crystals other than halides to which it gave 4 to 6 eV, HSE06 missed 14 measured band gaps by 0.4 eV on average, nearly always too narrow, and 28 edges of absorption by as much, either way."]}, "run_times": {"this_property": ["HSE06 single point with band energies (12 atoms, 32 k-points, bands at 1 k-point): 9 s on 16 vCPUs (AMD EPYC).", "r²SCAN single point with independent-particle optics (12 atoms, 108 k-points, 74 bands, k·p interpolation between the k-points): 27 s on 4 vCPUs (AMD EPYC).", "r²SCAN single point with independent-particle optics (12 atoms, 108 k-points, 1 k-point for the optics, 20 empty bands): 11 s on 4 vCPUs (AMD EPYC).", "Together these used 4.9 vCPU-minutes."]}}